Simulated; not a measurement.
{"formula": "Ca4Mg4O(PO4)4F3", "space_group": "C2", "property": "magnetic ordering temperature, exchange couplings and magnons", "method": {"name": "r²SCAN fit to collinear orders' energies, with a classical Monte Carlo", "program": "The DFT code and UppASD 6.0.2", "known_error": "Our tests had too few crystals with such spins to give its error."}, "notes": ["These values belong to the calculated collinear order, which may well not be the real one, and another order would have others.", "The couplings are from the energies of collinear orders, with the relaxed crystal held. 10 runs were made, in cells of up to 64 atoms. The k-meshes have 18 points.", "The Curie–Weiss temperature is much rougher than an ordering temperature, and can have the wrong sign where couplings compete.", "A coupling's neighbours are the number of such pairs that an atom of its first site has, on average.", "With the same couplings, quantum spins S would have mean-field and Curie–Weiss temperatures (S + 1)/S times as large as these classical ones.", "An element's sites are numbered as they come in the structure.", "The remaining notes are on the crystal's structure and ground state.", "Where the moments lie on non-metals, the gap in r²SCAN can be far narrower than a hybrid functional's.", "r²SCAN can choose the wrong magnetic order, or give one to a crystal that really has none."], "caution": "Some of these results are doubtful; see the notes after them.", "values": {"curie_temperature_K": 0.44, "mean_field_temperature_K": 0.88, "curie_weiss_temperature_K": 0.88, "model_keeps_the_order": true, "magnon_bandwidth_meV": 0.91, "spin_wave_stiffness_meV_Å2": 2.1, "exchange_stiffness_pJ_per_m": 0.0, "mean_spins_with_what_they_induce_μB": {"O1": 1.0}, "chief_couplings": [{"pair": "O1–O1", "distance_Å": 6.49, "neighbours": 2, "J_meV": 0.09}, {"pair": "O1–O1", "distance_Å": 7.82, "neighbours": 4, "J_meV": 0.01}]}, "structure": {"cell": {"a": 12.967, "b": 8.759, "c": 6.495, "beta": 95.39}, "sites": [["Ca", "2a", 0, 0, 0], ["Ca", "2b", 0, 0.4961, 0.5], ["Ca", "4c", 0.2452, 0.3225, 0.2443], ["Mg", "4c", 0.1249, 0.1586, 0.6235], ["Mg", "4c", 0.1278, 0.6594, 0.1227], ["P", "2a", 0, 0.3388, 0], ["P", "2b", 0, 0.8383, 0.5], ["P", "4c", 0.2483, 0.4801, 0.7475], ["O", "2a", 0, 0.7456, 0], ["O", "4c", 0.0604, 0.4384, 0.1675], ["O", "4c", 0.0605, 0.9389, 0.6664], ["O", "4c", 0.0766, 0.7312, 0.4017], ["O", "4c", 0.0789, 0.2325, 0.9073], ["O", "4c", 0.1704, 0.0851, 0.3404], ["O", "4c", 0.1695, 0.5893, 0.8358], ["O", "4c", 0.1894, 0.3798, 0.5783], ["O", "4c", 0.1962, 0.8779, 0.0832], ["F", "2b", 0, 0.242, 0.5], ["F", "4c", 0.2489, 0.0756, 0.7506]], "relaxed_in": "r²SCAN", "starting_structure": "a calculated one from the Alexandria database"}, "ground_state": {"method": "r²SCAN", "program": "dft", "energy_above_hull_meV_per_atom": 38, "magnetic_order": "ferromagnetic", "kind_of_order_is_decided_in_this_method": false}, "notes_on_the_results": {"notes": ["No d or f shell in it has a moment of over 0.25 μB, so the model takes the atoms with the largest moments for its spins. Such moments needn't act as rigid spins, so its temperatures may be far off.", "They are fitted to E = −Σ J e·e over pairs of unit vectors, so a positive J favours parallel spins. There are 3 couplings, out to 8.8 Å, which take in those of longer bonds. Of the couplings, 1 is too small to tell from none, and taken as none. The fit misses the energies by 0.00 meV per spin, where those energies span 0.23 meV per spin.", "All of one atom's couplings add up to: O1 +0.23 meV.", "In the model this order is stable against every small turn, so no spiral, canting or other order lies lower.", "The magnons are from linear spin-wave theory without anisotropy. Their stiffness is the geometric mean of three principal values that run from 0.75 to 8.0 meV Å².", "The remaining notes are on the crystal's structure and ground state.", "The magnetic order is undecided, since the lowest states are too close to rank with confidence."]}, "run_times": {"this_property": ["r²SCAN single point, 10 runs (64 atoms, 18 k-points, spin-polarised): 21 to 37 s each on 16 vCPUs (AMD EPYC), summing to 4.5 min.", "UppASD, classical Heisenberg Monte Carlo temperature scan with the model's ground state and spin waves (1 spin and 3 couplings per cell, supercells of some thousands of spins): 23 s on 16 vCPUs (AMD EPYC).", "Together these used 79 vCPU-minutes."]}}